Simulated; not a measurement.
{"formula": "AuSn2", "space_group": "R-3m", "property": "Mössbauer parameters", "of": {"nucleus": "197Au"}, "method": {"name": "r²SCAN", "program": "dft", "known_error": "Those of linear gold(I) were 11 to 38% too small, and those of square-planar gold(III) up to 1.9 mm/s off, most of all where the measured one is near zero."}, "notes": ["Spin–orbit coupling is left out, which can move the gradients at and beside Au and Sn. In our tests it moved some heavy elements' by next to nothing, and Bi's in Bi₂Se₃ by over half.", "The line was fitted to shifts from −1.47 to +2.45 mm/s, so one outside that range may be further off.", "The remaining notes are on the crystal's structure and ground state.", "r²SCAN puts grey tin, the reference for Sn, about 0.1 eV per atom too far below white tin, the metal (against the real difference in Mehl et al., arXiv:2010.07168). So a metal's formation energy can be about 0.1 eV too high for each Sn atom, as our fit to measured intermetallics also finds, with a wide scatter. That changes its energy above the hull only where elemental Sn is a competing phase."], "structure": {"cell": {"a": 4.963, "c": 10.596}, "sites": [["Au", "3a", 0, 0, 0], ["Sn", "6c", 0, 0, 0.2642]], "relaxed_in": "r²SCAN", "starting_structure": "a calculated one from the Alexandria database"}, "values": {"sites": {"Au": {"isomer_shift_mm_per_s": null, "quadrupole_splitting_mm_per_s": -0.91, "Vzz_1e21_V_per_m2": -8.63, "asymmetry": 0, "Vzz_axis": "along c (towards a neighbouring Sn)"}}}, "ground_state": {"method": "r²SCAN", "program": "dft", "energy_above_hull_meV_per_atom": 60, "magnetic_order": "none"}, "notes_on_the_results": {"notes": ["The parameters are for atoms at rest. Velocities are for the γ ray of 77.3 keV. The splitting has the sign of eQVzz, for the ground level's tabulated quadrupole moment Q of +547 mb (Stone, IAEA, INDC(NDS)-0833, 2021).", "At Au the isomer shift comes out as +2.69 mm/s.", "By Löwdin's projections in the DFT code, Au's d orbitals hold 9.59 electrons, and dxy + dx²−y² − (dxz + dyz)/2 − dz² is +0.02, with z along the axis of Vzz. These counts move charge from anions to cations, so they compare only between sites with like neighbours, and to about 0.03 electron. A positive imbalance makes Vzz more positive, but uneven p orbitals, which aren't counted, often outweigh it.", "The isomer shift is against a source in Pt, from the density at the nucleus by a straight line that is fitted to the measured shifts of 12 sites. It misses those by nearly a fifth of their range, so the shift isn't given as a value.", "The remaining notes are on the crystal's structure and ground state.", "Another structure of this formula, a measured one (COD 7209398) in space group Pbca, lies 51 meV per atom below the crystal."]}, "run_times": {"this_property": ["r²SCAN single point with electric field gradients (3 atoms, 25×25×25 k-mesh): 83 s on 4 vCPUs (Intel Xeon).", "r²SCAN single point with electric field gradients on a coarser k-mesh as a check (3 atoms, 18×18×18 k-mesh): 35 s on 4 vCPUs (Intel Xeon).", "r²SCAN single point (3 atoms, 15×15×15 k-mesh): 30 s on 4 vCPUs (Intel Xeon).", "Together these used 9.9 vCPU-minutes."]}}